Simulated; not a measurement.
{"formula": "Ba6SrIn2", "space_group": "C2/m", "property": "magnetic moments under pressure", "method": {"name": "r²SCAN, from cells of slightly less and more volume with the shape and atoms relaxed, at 0 K", "program": "dft", "known_error": "In our tests of r²SCAN on three strongly magnetic metals, the net moment's fall with pressure was within 12% of the measured one in two of them, but three times too small in YFe₂, and in 29 crystals whose d ln m/d ln V was 1 or more, another meta-GGA found no magnetic order in half, and typically differed by a factor of two in the rest."}, "caution": "The crystal's structure or ground state is in some doubt; see the notes after the results.", "structure": {"cell": {"a": 15.349, "b": 4.355, "c": 14.891, "beta": 113.47}, "sites": [["Ba", "4i", 0.0513, 0, 0.3098], ["Ba", "4i", 0.3087, 0, 0.1232], ["Ba", "4i", 0.3274, 0, 0.3971], ["Sr", "2a", 0, 0, 0], ["In", "4i", 0.3382, 0, 0.8083]], "relaxed_in": "r²SCAN", "starting_structure": "a calculated one from the Alexandria database"}, "values": {"log_moment_slope_with_log_volume": 0.31, "hydrostatic_bulk_modulus_GPa": 12.0}, "ground_state": {"method": "r²SCAN", "program": "dft", "energy_above_hull_meV_per_atom": 56, "magnetic_order": "ferromagnetic", "kind_of_order_is_decided_in_this_method": false}, "notes_on_the_results": {"notes": ["With 2% less and more volume (steps of 0.02 in ln V), and the shape and atoms relaxed, in the same magnetic order, the pressure changes by +0.25 and −0.23 GPa, which is a bulk modulus of 12.0 GPa. Each 1% of volume changes a by 0.34%, b by 0.30% and c by 0.35%, and the angles too.", "The integral of the spin density's size, which is 0.40 μB per atom, changes by −0.63% when squeezed and by +0.62% when stretched, so d ln m/d ln V is 0.31. The net moment changes by +0.006 and −0.003 μB per formula unit.", "The remaining notes are on the crystal's structure and ground state.", "The magnetic order is undecided, since a rougher run with opposed spins, which are slight within the atomic spheres, ended near or below parallel spins and wasn't followed up. DFT often gives a metal weak moments that the real one lacks, so this one's may not be real."]}, "run_times": {"this_property": ["r²SCAN relaxation in a fixed cell, 7 runs (9 atoms, 225 k-points, spin-polarised): from 69 s (1 step) to 3.6 min (3 steps) on 16 vCPUs (Intel Xeon), summing to 18 min."]}}